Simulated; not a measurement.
{"formula": "Sm2Mn2Fe15", "space_group": "R-3m", "property": "magnetic ground state among collinear orders", "method": {"name": "r²SCAN", "program": "our DFT code", "known_error": "On metals of V to Ni other than oxides and halides in our tests, it told rightly whether a magnet has a net moment or is an antiferromagnet in 82 of 96, made strong magnets' net moments 14% too large on average, and gave moments to 13 of 22 that have no magnetic order. Its competing phases and elements may have used any of our builds. Put on one zero, their energies agreed within 0.13 meV per atom in nine of ten, but about one magnetic run in fifty ended in another state."}, "notes": ["The moments are spins alone, and a site's is that within a sphere whose radius is about 0.4 of its atom's shortest bond.", "A label such as Fe1 counts that element's sites, in the structure's order.", "Moments that are too large can reverse the polarisation's sign, as they do in iron.", "Sm is calculated as trivalent, with its 4f electrons held in the core, so their moment and levels are left out. Its PAW file is pslibrary's, regenerated with an added f projector that was set by agreement with VASP.", "r²SCAN puts the magnetic metals Cr, Fe and Co too low in energy beside many of their compounds, so one that has been made can seem unstable, most of all where that element is among its competing phases.", "In our tests r²SCAN made most magnetic metals' net moments too large, a few by over half. A weak moment can be several times too large, and even a large one may not be real."], "caution": "Some of these results are doubtful; see the notes after them.", "values": {"magnetic_order_without_4f_moments": "ferromagnetic", "kind_of_order_is_decided_in_this_method": true, "net_moment_without_4f_moments_μB_per_formula_unit": 44.8, "magnetisation_without_4f_moments_T": 1.94, "site_moments_without_4f_moments_μB": {"Sm": -0.35, "Mn": 3.55, "Fe1": 2.58, "Fe2": 2.82, "Fe3": 2.81}, "spin_polarisation_at_fermi_level_percent_without_4f_moments": -66, "list_of_orders": [{"order": "parallel spins", "energy_meV_per_magnetic_atom": 0}, {"order": "Fe opposed to Mn (spins opposed in none of the Fe1–Fe2 pairs at 2.45 Å, none of the Fe1–Fe3 pairs at 2.51 Å and all of the Fe1–Mn pairs at 2.63 Å)", "energy_meV_per_magnetic_atom": 50}, {"order": "spins opposed in half of the Fe1–Fe2 pairs at 2.45 Å, none of the Fe1–Fe3 pairs at 2.51 Å and none of the Fe1–Mn pairs at 2.63 Å", "energy_meV_per_magnetic_atom": 159}, {"order": "spins opposed in all of the Fe1–Fe2 pairs at 2.45 Å, none of the Fe1–Fe3 pairs at 2.51 Å and all of the Fe1–Mn pairs at 2.63 Å", "energy_meV_per_magnetic_atom": 246}]}, "structure": {"cell": {"a": 8.675, "c": 12.416}, "sites": [["Sm", "6c", 0, 0, 0.3437], ["Mn", "6c", 0, 0, 0.1026], ["Fe", "9d", 0.5, 0, 0.5], ["Fe", "18f", 0.295, 0, 0], ["Fe", "18h", 0.1671, 0.8329, 0.1762]], "relaxed_in": "r²SCAN", "starting_structure": "a calculated one from the Materials Project"}, "ground_state": {"method": "r²SCAN", "program": "our DFT code", "energy_above_hull_meV_per_atom": 63}, "notes_on_the_results": {"notes": ["By their coarse meshes of k-points, the list's energies can be several meV off.", "The polarisation is averaged over about 0.1 eV, and is negative since it favours the minority spin.", "The opposed moments on Sm are too small to count in the order's name, and over 0.5 μB they would make it ferrimagnetic.", "This is the lowest state found from 15 collinear starts. The list's distances and energies, per Mn or Fe atom, are from rougher runs with fewer k-points, on the structure relaxed from parallel spins. With the two compared states relaxed and with the full k-points, the best other state lies 46 meV per Mn or Fe atom higher. The list leaves out further states, from +181 up."]}}